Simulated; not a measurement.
{"compound": "Re(C12H21N2)O3", "formula": "C12H21N2O3Re", "g_per_mol": 427.5, "ligands_with_charges_guessed_from_their_bond_lengths": {"C12H21N2": "Cc1c(C(C)(C)C)n[n-]c1C(C)(C)C, bound by 2 N", "O": "[O-2], bound by 1 O"}, "crystal": "The start is a measured structure (at 133 K, Mosch-Zanetti et al., 2005, doi:10.1039/b501025j; COD 7008296). As it's used here, it's in P2_1/c and is made of molecules, with 4 C12H21N2O3Re in a primitive cell.", "method": "Plane-wave PAW DFT in VASP 6.6.1, at 520 eV, without spin–orbit coupling. rev-vdW-DF2 relaxed the crystal, with its cell and in its starting symmetry unless a mode at Γ proved clearly unstable, and the free molecule. r²SCAN-D4, r²SCAN+rVV10 and, in all but the dearest crystals, PBE0-D4 are single points on those structures. The compound is taken to stay this crystal and to evaporate whole: melting, other crystal forms, the loss of a ligand and decomposition weren't calculated, so a value doesn't show that it can be sublimed. Each molecule is in a cube that keeps it over 9 Å from its images, with a dipole correction. The crystal's k-mesh is 2×2×1 for its energies, in a primitive cell of 9.0×11.1×14.5 Å, and repeats over at least 10.5 Å for its relaxation. PBE0's exact exchange is cut off at 7 Å in both phases. No larger or smaller molecule was tried in the vapour. Its vibrations weren't calculated, so it has no vapour pressure, and the crystal's stability is untested.", "known_errors": ["In a check against measurements, rev-vdW-DF2 met our marks for enthalpies and temperatures, but missed our mark for changes between like compounds. They're mostly halides, carbonyls, cyclopentadienyls and β-diketonates, with no amide or alkoxide. Some vibrations, single points and gases' shapes were redone after its first scores.", "On 69 measured crystals the enthalpy's mean error was 13% in rev-vdW-DF2, 13% in r²SCAN-D4, 19% in r²SCAN+rVV10 and 11% in PBE0-D4, with biases of +8%, +3%, +17% and +3%. Part of that is the measurements', as two of one compound differ by 13% on average, in the 39 that have several. In rev-vdW-DF2 the change between 92 like pairs was off by 14 kJ/mol (81% of its mean size), with the right sign in 40 of the 53 changes of 10 kJ/mol or more.", "On 29, the kelvins at which a measured pressure is reached were off by 8%, 12%, 8% and 12%, in that order of methods, and the pressures by a mean 1.0, 1.6, 1.0 and 1.7 powers of ten. For the 16 metal-organics, hypothetical packings included, log10 of the calculated pressure over the measured one averaged +1.2, +1.9, +0.1 and +2.4, and 9 M(acac)3's entropies of sublimation were 12 to 20% too high, which r²SCAN+rVV10's high enthalpies offset.", "Hypothetical packings were off by 24% in 25 enthalpies and 15% in 6 temperatures, in rev-vdW-DF2. The worst temperature, ZrBr4's, was off by -44%.", "A second DFT program, our DFT code, repeated 44 early crystals' static energies on the same structures. It differed by a mean 1.5% in r²SCAN+rVV10, but was always lower in rev-vdW-DF2: by 4 to 7% for compounds with carbon, and by up to 18% for halides.", "In small crystals, 680 eV (six tested) or finer grids (five) moved the static energies by 0.6% at most. Another 3 Å on the least vacuum and the mesh's least repeat (eleven) moved them by up to 0.3%, or 2% in SbI3. A larger cell for the vibrations moved six crystals' entropies by up to 1.6%, and their lowest optical modes by up to 7%, but in 39 whose first cell had forces of over 0.04 eV/Å it moved the entropy by up to 6%, and in 17 of those a low mode by 10 to 58%. ", "For a random 30 early molecules of over 35 atoms, a longer search of the gas's shapes, from another seed, gained at most 0.6 kJ/mol (0.3% of the static energy). "], "spin": {"net_unpaired_electrons": "0", "about": "No other spin of the crystal's own molecule was calculated."}, "sublimation": [{"change": "Re(C12H21N2)O3, crystal → Re(C12H21N2)O3, gas", "static_energy_kJ_per_mol": {"rev-vdW-DF2": 126.8, "r²SCAN-D4": 122.3, "r²SCAN+rVV10": 136.9, "PBE0-D4": 119.1, "range": "17.8 kJ/mol, 14% of their mean size"}, "enthalpy_at_298_K_kJ_per_mol_guessed_as_2RT_less": {"rev-vdW-DF2": 121.8, "r²SCAN-D4": 117.3, "r²SCAN+rVV10": 131.9, "PBE0-D4": 114.1, "range": "17.8 kJ/mol, 15% of their mean size"}}], "parts_of_the_first_static_energy_kJ_per_mol": {"parting_the_rigid_molecules_in_rev-vdW-DF2": 134.0, "their_relaxing_in_the_gas_in_rev-vdW-DF2": -7.2, "the_D4_term_of_r²SCAN-D4": 67.6, "the_D4_term_of_PBE0-D4": 114.0}, "in_rev-vdW-DF2": {"mean_bonds_Å": {"measured": {"Re–O": 1.701, "Re–N": 2.064}, "relaxed_crystal": {"Re–O": 1.738, "Re–N": 2.079}, "gas": {"Re–O": 1.732, "Re–N": 2.091}}, "crystal": {"density_g_per_cm3": 1.962, "short_contacts_between_molecules_Å": {"C···H": 2.69, "O···N": 2.98, "H···H": 2.25, "Re···Re": 3.94}, "space_group": "P2_1/c", "hall_symbol": "-P 2ybc", "cell_Å_and_degrees": [11.126, 9.047, 17.227, 90.0, 123.422, 90.0], "fractional_sites": "Re 0.1930 0.9422 0.6050; O 0.0347 0.8463 0.5278; O 0.3218 0.8123 0.6765; O 0.1585 0.0444 0.6760; N 0.2571 0.9879 0.5129; N 0.2815 0.1072 0.5705; C 0.2672 0.1930 0.4446; C 0.2460 0.0373 0.4357; C 0.2837 0.2336 0.5293; C 0.2704 0.2929 0.3765; C 0.1879 0.7771 0.3794; C 0.1025 0.9840 0.2646; C 0.3682 0.9205 0.3670; C 0.1641 0.4757 0.5016; C 0.2985 0.3670 0.6612; C 0.4366 0.4629 0.5966; C 0.2253 0.9313 0.3615; C 0.2970 0.3835 0.5720; H 0.1631 0.3045 0.3118; H 0.3423 0.2502 0.3565; H 0.3075 0.4044 0.4046; H 0.0870 0.7784 0.3772; H 0.2743 0.7345 0.4478; H 0.1749 0.7001 0.3256; H 0.0021 0.9965 0.2622; H 0.0848 0.9011 0.2122; H 0.1270 0.0896 0.2447; H 0.3549 0.8460 0.3121; H 0.4533 0.8753 0.4349; H 0.4048 0.0284 0.3580; H 0.0650 0.4177 0.4833; H 0.1596 0.4963 0.4371; H 0.1673 0.5835 0.5325; H 0.3916 0.3014 0.7141; H 0.1991 0.3140 0.6469; H 0.3064 0.4778 0.6900; H 0.5325 0.3996 0.6482; H 0.4412 0.4813 0.5352; H 0.4413 0.5719 0.6270"}, "gas": {"Re(C12H21N2)O3": {"search": "The learned potential OrbMol-v2 relaxed 24 shaken starts, with any groups turned, and no other isomer tried. DFT relaxed the shape that it has in the crystal's start, and the potential's lowest. The second ended lower, by 2.1 kJ/mol.", "ligand_atoms_at_bonding_distance": "Re has 2 N and 3 O", "dipole_D": 7.33, "structure_Å": "Re -0.145 -0.619 1.341; O 1.427 -0.540 2.067; O -1.304 -0.031 2.481; O -0.452 -2.304 1.072; N 0.201 0.898 -0.058; N -0.719 0.002 -0.568; C 0.269 1.028 -2.281; C 0.834 1.516 -1.074; C -0.681 0.041 -1.916; C 0.600 1.481 -3.671; C 2.054 2.777 0.704; C 3.275 1.950 -1.316; C 1.617 3.856 -1.511; C -0.668 -1.873 -3.511; C -2.504 -1.665 -1.826; C -2.406 -0.044 -3.730; C 1.934 2.521 -0.808; C -1.559 -0.873 -2.745; H -0.036 2.327 -3.981; H 0.453 0.677 -4.403; H 1.643 1.811 -3.750; H 2.298 1.856 1.254; H 1.118 3.185 1.116; H 2.856 3.508 0.885; H 3.517 1.010 -0.797; H 4.083 2.671 -1.116; H 3.261 1.751 -2.398; H 2.401 4.592 -1.272; H 0.653 4.260 -1.166; H 1.575 3.755 -2.604; H -0.079 -2.484 -2.810; H 0.030 -1.371 -4.197; H -1.300 -2.549 -4.109; H -3.162 -0.993 -1.255; H -1.949 -2.290 -1.112; H -3.137 -2.324 -2.440; H -3.034 0.681 -3.189; H -1.791 0.508 -4.454; H -3.071 -0.715 -4.297"}}}, "run_times": ["r²SCAN single point on a molecule, to choose its spin, in VASP (39 atoms): 107 s on 16 vCPUs (AMD EPYC).", "rev-vdW-DF2 relaxation of a crystal and its cell in VASP (156 atoms): 2,501 s on 16 vCPUs (Intel Xeon).", "single points on a crystal, up to r²SCAN+rVV10, in VASP (156 atoms): 613 s on 16 vCPUs (Intel Xeon).", "single points on a crystal, up to PBE0, in VASP (156 atoms): 2,695 s on 16 vCPUs (AMD EPYC).", "rev-vdW-DF2 single point on a molecule in its crystal's shape, in VASP (39 atoms): 195 s on 16 vCPUs (Intel Xeon).", "a search of a molecule's shapes, with the learned potential OrbMol-v2 (39 atoms): 95 s on 8 vCPUs (AMD EPYC).", "rev-vdW-DF2 relaxation of a molecule in VASP, 2 runs (39 atoms): 1,290 to 2,084 s each on 16 vCPUs (AMD EPYC).", "single points on a molecule, up to r²SCAN+rVV10, in VASP (39 atoms): 784 s on 16 vCPUs (Intel Xeon).", "single points on a molecule, up to PBE0, in VASP (39 atoms): 906 s on 16 vCPUs (AMD EPYC)."]}